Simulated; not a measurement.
{"formula": "HgCdRe2O8", "space_group": "C2/m", "property": "Bader charges", "method": {"name": "r²SCAN+rVV10, with Bader's analysis of the density", "program": "our DFT code", "known_error": "In our tests on over 100 crystals, our DFT code's and VASP's mean charges of an element differed by 0.01 e in the median, and by about 0.3 e at most, in perchlorates, where our DFT code's match a calculation with all the electrons."}, "notes": ["Sites are numbered by element in the order of the structure's list, and are given only where an element's atoms differ by 0.05 e or more.", "A Bader charge is not an oxidation state: in a salt it's usually smaller, and in an alloy it also counts how the atoms share the space.", "Our own script averages the atoms' charges, and gives any maximum of the density on a bond between two like atoms of a non-metal or metalloid to those atoms.", "The values leave out spin–orbit coupling.", "The remaining notes are on the crystal's structure and ground state.", "The gap in r²SCAN+rVV10 is typically 20 to 30% too narrow, by our tests."], "caution": "The crystal's structure or ground state is in some doubt; see the notes after the results.", "values": {"mean_charges_e": {"Hg": 0.05, "Cd": 1.54, "Re": 2.95, "O": -0.94}, "charges_of_unlike_sites_e": {"O1": -0.84, "O2": -0.97, "O3": -0.97}, "mean_basin_volumes_Å3": {"Hg": 43.0, "Cd": 14.1, "Re": 11.9, "O": 17.2}}, "structure": {"cell": {"a": 10.558, "b": 6.247, "c": 7.625, "beta": 119.53}, "sites": [["Hg", "2a", 0, 0, 0], ["Cd", "2d", 0, 0.5, 0.5], ["Re", "4i", 0.2467, 0, 0.7518], ["O", "4i", 0.3657, 0, 1.0041], ["O", "4i", 0.3413, 0, 0.6196], ["O", "8j", 0.1387, 0.227, 0.691]], "relaxed_in": "r²SCAN+rVV10", "starting_structure": "a calculated one from the Alexandria database"}, "ground_state": {"method": "r²SCAN+rVV10", "program": "our DFT code", "energy_above_hull_meV_per_atom": 47, "magnetic_order": "none"}, "notes_on_the_results": {"notes": ["The remaining notes are on the crystal's structure and ground state.", "The crystal's relaxation moved far from the starting structure."]}, "run_times": {"this_property": ["Our DFT code, r²SCAN+rVV10 single point with Bader charges (12 atoms, 180 k-points): 13 s on 16 vCPUs (Intel Xeon)."]}}